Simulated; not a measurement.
{"formula": "Sr8ZnBi5", "space_group": "I-4", "property": "relaxed structure and formation energy", "method": {"name": "r²SCAN+rVV10", "program": "our DFT code"}, "notes": ["A learned potential took the relaxation's first steps, and DFT finished it. No distortion of lower symmetry was looked for, except any that an order of spins or orbitals brings, so the crystal may be unstable against one.", "The values with spin–orbit coupling rest on a further run, with no atom moved and the spins started along c. All the others leave it out. In our tests on six compounds, our DFT code and VASP differed by 0.01 eV per atom on average in the coupling's effect on the formation energy.", "The hull is built from a list of measured and predicted phases of these elements, in the same method. Most of those were relaxed by a learned potential and then loosely by DFT, which in a few left the potential's cell as it was.", "Without spin–orbit coupling, which lowers free atoms of Tl, Pb, Bi and Po, the cohesive energy is too high.", "The states at the Fermi level are averaged over about 0.1 eV.", "A label such as Sr1 counts that element's sites, in the structure's order.", "The formation energy is relative to fcc Sr (ferromagnetic in r²SCAN+rVV10, unlike the real metal; the moments lower that metal by about 8 meV per Sr atom), hcp Zn and rhombohedral Bi.", "Our list of phases has no other structure of this formula, so none was compared.", "r²SCAN+rVV10 can give a metal moments that are too large, or that the real one lacks, and can choose the wrong order."], "values": {"formation_energy_eV_per_atom": -0.961, "energy_above_hull_meV_per_atom": 76, "cohesive_energy_eV_per_atom": 3.1, "band_gap_eV": 0.0, "states_at_fermi_level_per_eV_per_atom": 0.14, "unenhanced_sommerfeld_coefficient_mJ_per_K2_per_mol_of_atoms": 0.32, "density_g_per_cm3": 5.83, "volume_Å3_per_atom": 36.83, "magnetic_order": "ferromagnetic", "kind_of_order_is_decided_in_this_method": true, "net_moment_μB_per_formula_unit": 1.0, "formation_energy_with_spin_orbit_eV_per_atom": -0.948, "band_gap_with_spin_orbit_eV": 0.0, "states_at_fermi_level_with_spin_orbit_per_eV_per_atom": 0.16, "dimensions_of_bonding": 3, "is_polar": false, "nearest_neighbours_Å": {"Sr–Bi": 3.34, "Sr–Zn": 3.46}, "neighbours": {"Sr1": "5 Bi at 3.36 to 3.61 Å, 1 Zn at 3.46 Å and 3 Sr (1 at 3.74, 1 at 3.81 and 1 at 3.98 Å)", "Sr2": "5 Bi at 3.34 to 3.73 Å, 1 Zn at 3.75 Å and 3 Sr (1 at 3.81, 1 at 3.98 and 1 at 3.99 Å)", "Zn": "8 Sr (4 at 3.46 and 4 at 3.75 Å)", "Bi1": "8 Sr (4 at 3.34 and 4 at 3.57 Å)", "Bi2": "8 Sr at 3.34 to 3.73 Å"}, "lowest_mixture_of_other_formulas": [{"formula": "Sr5Bi3", "space_group": "P6_3/mcm", "share_of_atoms": 0.482, "formation_energy_eV_per_atom": -1.096, "structure_is_from": "the Materials Project"}, {"formula": "Sr3Bi2", "space_group": "R-3", "share_of_atoms": 0.441, "formation_energy_eV_per_atom": -1.116, "structure_is_by_analogy": true}, {"formula": "Sr4Zn51", "space_group": "R-3", "share_of_atoms": 0.077, "formation_energy_eV_per_atom": -0.218, "structure_is_from": "the Materials Project"}], "energy_above_that_mixture_meV_per_atom": 76}, "structure": {"cell": {"a": 10.088, "c": 10.132}, "sites": [["Sr", "8g", 0.075, 0.3307, 0.9494], ["Sr", "8g", 0.0735, 0.1834, 0.3135], ["Zn", "2a", 0, 0, 0], ["Bi", "2c", 0, 0.5, 0.25], ["Bi", "8g", 0.1348, 0.2538, 0.6302]], "relaxed_in": "r²SCAN+rVV10", "before_relaxation": {"source": "a calculated one from the Alexandria database", "space_group": "I-4", "cell": {"a": 10.23, "c": 10.23}, "sites": [["Sr", "8g", 0.0725, 0.3298, 0.9504], ["Sr", "8g", 0.0747, 0.1848, 0.3158], ["Zn", "2a", 0, 0, 0], ["Bi", "2c", 0, 0.5, 0.25], ["Bi", "8g", 0.1335, 0.2517, 0.633]]}}, "notes_on_the_results": {"notes": ["It has no gap, as the valence and conduction bands overlap, by at least 0.64 eV.", "With spin–orbit coupling it has no gap, as the valence and conduction bands, of both spins together, overlap by at least 0.52 eV. Without it there is none, as they overlap by at least 0.64 eV. The two overlaps come from different k-points, so a change in them needn't all be the coupling's."], "on_the_method": {"known_error": "On compounds with a large volume per atom in our tests, it missed measured formation enthalpies by 0.06 eV per atom and volumes by 1.7% on average. Its competing phases and elements may have used any of our builds. Put on one zero, their energies agreed within 0.13 meV per atom in nine of ten, but about one magnetic run in fifty ended in another state."}}, "run_times": {"relaxation_and_ground_state": ["The learned potential PET-MAD, first guess at the structure, which DFT may not use (14 atoms): 10 s on 4 vCPUs (Intel Xeon).", "Our DFT code, r²SCAN+rVV10 single point, 2 runs (14 atoms): 27 s (4×4×4 k-mesh, light settings) and 41 s (3×3×3 k-mesh, spin-polarised) on 4 vCPUs (Intel Xeon).", "Our DFT code, r²SCAN+rVV10 single point, 4 runs (spin-polarised, light settings): from 19 s (14 atoms, 4×4×4 k-mesh) to 38 s (56 atoms, 16 k-points) on 16 vCPUs, summing to 1.8 min.", "Our DFT code, r²SCAN+rVV10 relaxation, 3 runs (spin-polarised): from 42 s (14 atoms, 192 k-points, 2 steps) to 6.9 min (28 atoms, 96 k-points, 6 steps) on 16 vCPUs (Intel Xeon), summing to 8.4 min.", "Our DFT code, r²SCAN+rVV10 single point with band energies, 4 runs (14 atoms, 192 k-points, spin-polarised): from 26 s (bands at 37 k-points) to 2.1 min (bands at 89 k-points) on 16 vCPUs, summing to 4.7 min.", "Our DFT code, r²SCAN+rVV10 single point with density of states (14 atoms, 32 k-points, 256-point k-mesh for the density of states, spin-polarised): 16 s on 16 vCPUs (AMD EPYC).", "Our DFT code, r²SCAN+rVV10+SOC single point with density of states (14 atoms, 32 k-points, 256-point k-mesh for the density of states): 57 s on 16 vCPUs (AMD EPYC).", "Our DFT code, r²SCAN+rVV10+SOC single point with band energies (14 atoms, 32 k-points, bands at 18 k-points): 76 s on 16 vCPUs (Intel Xeon).", "Together these used 4.7 vCPU-hours."]}}